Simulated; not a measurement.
{"formula": "Cs2Rb2CdP2", "space_group": "R-3m", "property": "refractive index and optical absorption", "method": {"name": "r²SCAN+rVV10 by independent particles, moved to HSE06's gap, without excitons, local fields, phonons or spin–orbit coupling", "program": "dft", "known_error": "In our tests on 54 crystals with direct gaps over 1.2 eV, it missed the refractive index measured below the gap by 3% on average, while Abbe numbers were about a quarter too high, and absorption near the edge was often only half the measured."}, "notes": ["The onsets share the error of HSE06's gap. In our tests on 150 semiconductors to which it gave 1 to 4 eV, HSE06 missed the measured gap by 0.3 eV on average, and was up to about 1 eV too narrow in ionic ones."], "caution": "Some of these results are doubtful; see the notes after them.", "structure": {"cell": {"a": 6.104, "c": 27.223}, "sites": [["Cs", "6c", 0, 0, 0.3865], ["Rb", "6c", 0, 0, 0.2094], ["Cd", "3a", 0, 0, 0], ["P", "6c", 0, 0, 0.0879]], "relaxed_in": "r²SCAN+rVV10", "starting_structure": "a calculated one from the Open Quantum Materials Database"}, "values": {"refractive_index_at_long_wavelengths": 2.27, "electronic_permittivity": 5.16, "refractive_index_at_589_nm": 2.73, "refractive_index_at_589_nm_by_polarisation": {"across c": 2.5, "along c": 3.16}, "birefringence_at_long_wavelengths": 0.369, "birefringence_at_589_nm": 0.661, "abbe_number": null, "onset_of_direct_absorption_at_1_per_μm_eV": 2.26, "onset_above_band_gap_eV": 0.86, "onset_of_direct_absorption_at_10_per_μm_eV": 2.63, "direct_absorption_at_589_nm_per_μm": 0.35, "efficiency_of_an_ideal_solar_cell_0.5_μm_thick_by_direct_absorption_percent": 11.7}, "ground_state": {"method": "r²SCAN+rVV10", "program": "dft", "energy_above_hull_meV_per_atom": 10, "magnetic_order": "none"}, "notes_on_the_results": {"notes": ["Every transition is moved up by 0.42 eV, which makes the least direct gap 1.66 eV, as in HSE06. The band gap in HSE06 is 1.40 eV, and without phonons nothing is absorbed between the two.", "The transition across r²SCAN+rVV10's least direct gap, at Γ, is forbidden or nearly so: its Kane energy 2|p|²/m is under 0.01 eV. The first transition at that point whose mean Kane energy is 1 eV or more lies 0.59 eV higher.", "Direct absorption that is under 1 per μm, but can still matter in a thick piece, begins at the least direct gap of 1.66 eV.", "Some polarisation reaches 1 per μm at 2.25 eV, and at 2.37 eV all of them do, a spread of 0.12 eV. By axis, it is first reached at 2.25 eV across c and 2.37 eV along c.", "Up to 9 eV, the mean ε₂, smoothed by 0.1 eV, has peaks of 10 at 2.9 eV, 5.3 at 4.4 eV and 7.0 at 5.5 eV.", "Light of 589 nm lies above the direct gap, so the index there is the real part of a complex one, which we haven't tested and which can change fast with the wavelength. The mean index rises by 0.7401 from 656 to 486 nm, for an Abbe number of 2.3, which doesn't count, since the crystal absorbs at or near those wavelengths.", "Sunlight (AM1.5G) offers 32.7 mA/cm² above the band gap of 1.40 eV, of which a film 500 nm thick on a mirror, with no reflection at its front, absorbs 11.7 by direct transitions. With only the radiative loss of a perfect absorber with that gap, a film's efficiency would be 11.7%.", "The remaining notes are on the crystal's structure and ground state.", "At its size, the gap in r²SCAN+rVV10 is typically 20 to 40% too narrow, by our tests, and can be under half the real one."]}, "run_times": {"this_property": ["HSE06 single point with band energies (7 atoms, 49 k-points, bands at 3 k-points): 21 s on 16 vCPUs (Intel Xeon).", "r²SCAN+rVV10 single point with independent-particle optics (7 atoms, 64 k-points, 82 bands, k·p interpolation between the k-points): 32 s on 4 vCPUs (Intel Xeon).", "r²SCAN+rVV10 single point with independent-particle optics (7 atoms, 64 k-points, 1 k-point for the optics, 14 empty bands): 22 s on 4 vCPUs (Intel Xeon).", "Together these used 9.2 vCPU-minutes."]}}